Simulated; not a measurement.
{"formula": "V6O7F5", "space_group": "P1", "property": "band gap", "method": {"name": "HSE06, without phonons or spin–orbit coupling", "program": "dft", "known_error": "In our tests on seven magnetic oxides of Ti or V, HSE06's gap was 0.9 to 2.2 eV wider than the measured one."}, "notes": ["The least direct gap is taken within one spin.", "HSE06 can hold up moments and open a false gap in a compound that is really a metal, as many with one d electron or a mixed valence are.", "Coordinates of k are in the reciprocal axes of the conventional cell.", "The remaining notes are on the crystal's structure and ground state.", "r²SCAN+U can choose the wrong magnetic order, or give one to a crystal that really has none."], "structure": {"cell": {"a": 4.582, "b": 5.531, "c": 7.644, "alpha": 87.08, "beta": 89.19, "gamma": 89.37}, "sites": [["V", "1a", 0, 0, 0], ["V", "1a", -0.001, 0.6703, 0.3307], ["V", "1a", 0.4433, 0.1926, 0.3404], ["V", "1a", 0.4779, 0.5122, 0.9918], ["V", "1a", 0.4871, 0.8647, 0.6866], ["V", "1a", 0.9447, 0.3292, 0.6533], ["O", "1a", 0.1658, 0.973, 0.2375], ["O", "1a", 0.261, 0.1522, 0.5789], ["O", "1a", 0.2864, 0.8094, 0.9004], ["O", "1a", 0.2848, 0.4752, 0.2252], ["O", "1a", 0.6903, 0.5422, 0.7732], ["O", "1a", 0.7754, 0.3831, 0.4357], ["O", "1a", 0.7813, 0.0541, 0.7739], ["F", "1a", 0.1761, 0.311, 0.9002], ["F", "1a", 0.1859, 0.6456, 0.5685], ["F", "1a", 0.6755, 0.204, 0.1012], ["F", "1a", 0.6684, 0.8812, 0.4384], ["F", "1a", 0.7791, 0.7062, 0.1015]], "relaxed_in": "r²SCAN+U (U = 1 eV on V)", "starting_structure": "a calculated one from the Materials Project"}, "values": {"band_gap_eV": 1.7, "gap_type": "indirect", "valence_top_at": "zone-boundary point k = (0, 0.5, 0)", "conduction_bottom_at": "zone-boundary point k = (0.5, 0.5, 0.5)", "least_direct_gap_eV": 1.93, "least_direct_gap_at": "zone-boundary point k = (0, 0.5, 0.5)", "sizes_of_the_largest_moments_within_atomic_spheres_μB": {"V": 1.53}}, "ground_state": {"method": "r²SCAN+U", "program": "dft", "energy_above_hull_meV_per_atom": 29, "band_gap_eV": 0.53, "magnetic_order": "ferromagnetic"}, "notes_on_the_results": {"notes": ["Both edges belong to the majority spin."]}, "run_times": {"this_property": ["HSE06 single point with band energies (18 atoms, 40 k-points, bands at 7 k-points, spin-polarised): 2.0 min on 16 vCPUs (AMD EPYC)."]}}